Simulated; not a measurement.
{"formula": "AgZn2GaSe4", "space_group": "I-42m", "property": "vacancy", "of": {"defect": "Ag vacancy", "charge": 0}, "method": {"name": "r²SCAN supercell, relaxed in a fixed cell", "program": "dft", "known_error": "In 25 pure metals the vacancy's energy was 0.3 eV from the measured one on average and up to 1.1 eV off, and five vacancies other than O's in compounds with a gap were 0.2 to 1.1 eV too low; no alloy or metallic compound was checked, and of magnetic compounds only two oxides, whose O vacancies were 0.3 and 0.9 eV too high."}, "notes": ["It is in a supercell of 64 atoms that repeats every 11.6 Å.", "In the compound the chemical potential of Ag is at most its element's, and wherever it is lower, the vacancy costs less by as much.", "This functional tends to spread holes that may really be localised, with a distortion and a deep level, and no starting structure was made to localise a single one.", "Only the neutral defect was calculated, though in a crystal with a gap a charged one may cost less.", "The remaining notes are on the crystal's structure and ground state.", "r²SCAN puts Cu's and Ag's filled d levels too high, so such a compound's gap is typically 0.6 to 1.1 eV too narrow, and can close."], "caution": "Some of these results are doubtful; see the notes after them.", "structure": {"cell": {"a": 5.823, "c": 11.212}, "sites": [["Ag", "2a", 0, 0, 0], ["Zn", "4d", 0, 0.5, 0.25], ["Ga", "2b", 0, 0, 0.5], ["Se", "8i", 0.2346, 0.2346, 0.3707]], "relaxed_in": "r²SCAN", "starting_structure": "a calculated one from the Materials Project"}, "values": {"formation_energy_with_its_atom_put_in_its_element_eV": 0.93, "the_same_with_no_atom_moved_eV": 1.27, "element_as": "fcc Ag (space group Fm-3m)", "change_of_net_moment_muB": null}, "ground_state": {"method": "r²SCAN", "program": "dft", "energy_above_hull_meV_per_atom": 9, "magnetic_order": "none"}, "notes_on_the_results": {"notes": ["Relaxing moves the nearest atoms: 4 Se by 0.21 Å inwards.", "It has no moment in this cell, where both spins share an odd number of electrons equally, though a lone vacancy would have at least one unpaired. The crystal's gap in r²SCAN is 1.27 eV, and the vacancy leaves 1.0 holes in the valence band or near it. Electrons or holes crowd the band of so small a cell, and an estimate of that, 0.10 eV, has been taken off the energy. Even so, the vacancy's energy can lie 0.5 eV from a lone one's.", "A learned potential (PET-OMat) gave DFT its first guess, and found no other low minimum by pushing the atoms around this vacancy.", "The remaining notes are on the crystal's structure and ground state.", "Learned potentials relaxed some other structures of this formula and put them higher, and DFT didn't calculate them, so one may still be lower."]}, "run_times": {"this_property": ["The learned potential PET-OMat, relaxations of a supercell with a vacancy (63 atoms, 1 defect position): 31 s on 16 vCPUs (Intel Xeon).", "r²SCAN relaxation in a fixed cell, 2 runs (9 k-points): 29 s (64 atoms, 4 steps) and 35 s (63 atoms, 5 steps) on 16 vCPUs (AMD EPYC).", "r²SCAN single point, 4 runs (63 atoms): from 21 s (9 k-points) to 39 s (9 k-points, spin-polarised) on 16 vCPUs (AMD EPYC), summing to 2.0 min.", "r²SCAN single point, 2 runs (8 atoms): 7 s (72 k-points) and 21 s (128 k-points) on 4 vCPUs (Intel Xeon).", "Together these used 60 vCPU-minutes.", "Its runs, timed or not, include those on the perfect crystal, but not any shared ones behind its element's energy."]}}